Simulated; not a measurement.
{"formula": "C17H22O5S", "space_group": "P1", "property": "Bader charges", "method": {"name": "r²SCAN+rVV10, with Bader's analysis of the density", "program": "our DFT code", "known_error": "In our tests on over 100 crystals, our DFT code's and VASP's mean charges of an element differed by 0.01 e in the median, and by about 0.3 e at most, in perchlorates, where our DFT code's match a calculation with all the electrons."}, "notes": ["Sites are numbered by element in the order of the structure's list, and are given only where an element's atoms differ by 0.05 e or more.", "A Bader charge is not an oxidation state: in a salt it's usually smaller, and in an alloy it also counts how the atoms share the space.", "Our own script averages the atoms' charges, and gives any maximum of the density on a bond between two like atoms of a non-metal or metalloid to those atoms.", "The remaining notes are on the crystal's structure and ground state.", "In a crystal of molecules, the gap in r²SCAN+rVV10 was typically 35 to 45% narrower than by G₀W₀ in our tests."], "structure": {"cell": {"a": 7.468, "b": 8.1, "c": 8.344, "alpha": 110.19, "beta": 100.9, "gamma": 115.61}, "sites": [["C", "1a", 0, 0, 0], ["C", "1a", -0.0017, 0.0728, 0.1761], ["C", "1a", 0.0566, 0.6261, 0.4395], ["C", "1a", 0.1102, 0.6673, 0.1113], ["C", "1a", 0.1949, 0.9852, 0.7859], ["C", "1a", 0.1962, 0.0615, 0.9778], ["C", "1a", 0.1953, 0.2033, 0.3352], ["C", "1a", 0.2216, 0.5836, 0.2036], ["C", "1a", 0.2632, 0.6686, 0.4091], ["C", "1a", 0.3711, 0.3788, 0.663], ["C", "1a", 0.3892, 0.1946, 0.1349], ["C", "1a", 0.3898, 0.2642, 0.3133], ["C", "1a", 0.6284, 0.9535, 0.5803], ["C", "1a", 0.6174, 0.9021, 0.0518], ["C", "1a", 0.7812, 0.1833, 0.6615], ["C", "1a", 0.9064, 0.6232, 0.1427], ["C", "1a", 0.9362, 0.7019, 0.3443], ["H", "1a", 0.0332, 0.873, 0.4122], ["H", "1a", 0.0736, 0.6024, 0.9628], ["H", "1a", 0.0856, 1.0028, 0.696], ["H", "1a", 0.1206, 0.4128, 0.1354], ["H", "1a", 0.2173, 0.8377, 0.1768], ["H", "1a", 0.3332, 0.6001, 0.4694], ["H", "1a", 0.3577, 0.0712, 0.792], ["H", "1a", 0.3246, 0.4045, 0.781], ["H", "1a", 0.3751, 0.623, 0.1885], ["H", "1a", 0.4466, 0.2893, 0.6592], ["H", "1a", 0.4859, 0.5289, 0.6761], ["H", "1a", 0.5418, 0.2478, 0.1191], ["H", "1a", 0.5425, 0.3695, 0.434], ["H", "1a", 0.494, 0.8977, 0.1043], ["H", "1a", 0.585, 0.7454, 0.9777], ["H", "1a", 0.6182, 0.9684, 0.9574], ["H", "1a", 0.7219, 0.2734, 0.7365], ["H", "1a", 0.8022, 0.2168, 0.5478], ["H", "1a", 0.7804, 0.654, 0.3548], ["H", "1a", 0.8505, 0.8956, 0.8766], ["H", "1a", 0.938, 0.2293, 0.7534], ["H", "1a", 0.9535, 0.4552, 0.3758], ["O", "1a", 0.1761, 0.2636, 0.501], ["O", "1a", 0.4196, 0.8932, 0.5052], ["O", "1a", 0.6829, 0.8322, 0.5785], ["O", "1a", 0.7295, 0.5289, 0.0163], ["O", "1a", 0.8174, 0.0311, 0.2109], ["S", "1a", 0.0923, 0.7058, 0.6823]], "relaxed_in": "r²SCAN+rVV10", "starting_structure": "a measured one from the Crystallography Open Database"}, "values": {"mean_charges_e": {"C": 0.28, "H": 0.06, "O": -1.18, "S": -0.03}, "charges_of_unlike_sites_e": {"C1": -0.04, "C2": 0.51, "C3": -0.06, "C4": -0.04, "C5": -0.08, "C6": 0.0, "C7": 0.52, "C8": 0.01, "C9": 0.44, "C10": 0.46, "C11": -0.03, "C12": -0.04, "C13": 1.61, "C14": 0.46, "C15": -0.04, "C16": 1.02, "C17": -0.03, "H1": 0.06, "H2": 0.05, "H3": 0.07, "H4": 0.03, "H5": 0.05, "H6": 0.08, "H7": 0.05, "H8": 0.05, "H9": 0.04, "H10": 0.05, "H11": 0.05, "H12": 0.05, "H13": 0.07, "H14": 0.05, "H15": 0.06, "H16": 0.02, "H17": 0.08, "H18": 0.09, "H19": 0.08, "H20": 0.09, "H21": 0.04, "H22": 0.05, "O1": -1.16, "O2": -1.14, "O3": -1.24, "O4": -1.21, "O5": -1.15}, "mean_basin_volumes_Å3": {"C": 8.6, "H": 6.2, "O": 15.7, "S": 27.4}}, "ground_state": {"method": "r²SCAN+rVV10", "program": "our DFT code", "energy_above_hull_meV_per_atom": 178, "magnetic_order": "none"}, "run_times": {"this_property": ["Our DFT code, r²SCAN+rVV10 single point with Bader charges (45 atoms, 5×5×5 k-mesh): 37 s on 16 vCPUs (AMD EPYC)."]}}